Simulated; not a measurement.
{"formula": "Mg2SnN", "space_group": "R-3m", "property": "Mössbauer parameters", "of": {"nucleus": "119Sn"}, "method": {"name": "r²SCAN", "program": "dft", "known_error": "In our tests its isomer shifts missed 27 measured ones by 0.12 mm/s on average, and its splittings were typically a quarter off, and too large for tin(II)."}, "notes": ["The parameters are for atoms at rest. Velocities are for the γ ray of 23.87 keV. The splitting has the sign of eQVzz, for the excited level's tabulated quadrupole moment Q of −132 mb (Stone, IAEA, INDC(NDS)-0833, 2021).", "The isomer shift is against CaSnO₃ or SnO₂, from the density at the nucleus by a straight line that is fitted to the measured shifts of 27 sites. How well it ranks similar crystals hasn't been tested.", "Spin–orbit coupling is left out, which can move the gradients at and beside Sn. In our tests it moved some heavy elements' by next to nothing, and Bi's in Bi₂Se₃ by over half."], "structure": {"cell": {"a": 3.229, "c": 22.382}, "sites": [["Mg", "6c", 0, 0, 0.2121], ["Sn", "3a", 0, 0, 0], ["N", "3b", 0, 0, 0.5]], "relaxed_in": "r²SCAN", "starting_structure": "a calculated one from the Alexandria database"}, "values": {"sites": {"Sn": {"isomer_shift_mm_per_s": 2.51, "quadrupole_splitting_mm_per_s": 2.01, "Vzz_1e21_V_per_m2": -24.3, "asymmetry": 0, "Vzz_axis": "along c"}}}, "ground_state": {"method": "r²SCAN", "program": "dft", "energy_above_hull_meV_per_atom": 57, "magnetic_order": "none"}, "notes_on_the_results": {"notes": ["By Löwdin's projections, Sn's valence shell holds 1.68 s and 2.95 p electrons, of which the p orbital along the axis of Vzz holds 1.36 electrons, and the two across it 0.80 each on average. These counts move charge from anions to cations, so they compare only between sites with like neighbours, and to about 0.03 electron. In our tests such counts followed large changes of a gradient, but not always those of about 10%. In a few test crystals an s electron was worth about +3.6 mm/s of shift, and a p electron −0.4."]}, "run_times": {"this_property": ["r²SCAN single point with electric field gradients (4 atoms, 17,150 k-points): 18 s on 16 vCPUs (Intel Xeon).", "r²SCAN single point with electric field gradients (4 atoms, 6,250 k-points): 27 s on 4 vCPUs (Intel Xeon).", "r²SCAN single point (4 atoms, 3,267 k-points): 14 s on 4 vCPUs (AMD EPYC).", "Together these used 7.5 vCPU-minutes."]}}